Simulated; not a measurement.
{"reaction": "SnCl3(OiPr) → SnCl2(OiPr) + Cl", "what": "Loss of Cl from trichloro(isopropoxo)tin as a radical, in the gas", "ligands": {"OiPr": "isopropoxo"}, "about": "Each species is calculated as one uncharged molecule in vacuum, in its lowest form found, whatever its form in a real solid, liquid or vapour. Molecules are chosen to fill series, and some have never been made.", "series": ["Loss of Cl from MCl3(OiPr) as a radical, in the gas", "Loss of X from Sn(OiPr)X3 as a radical, in the gas", "Loss of Cl from SnCl3Z as a radical, in the gas", "Loss of Cl from SnClₙ(OiPr)₄₋ₙ as a radical, in the gas"], "method": {"program": "The DFT code, in Gaussian basis sets, with all electrons and scalar relativity (X2C).", "structures": "Shapes, conformers and spins were searched with the learned potential OrbMol-v2. The lowest few of each spin were then relaxed in PBE0-D3(BJ), which also gave the harmonic vibrations. That used x2c-TZVPPall on C and H, and the energies' basis on other atoms.", "energies": "Single points on those structures, each with a search for lower electronic states, in x2c-TZVPPall (quadruple zeta from K on) with added diffuse functions, and with no counterpoise correction. Open shells are unrestricted, and so is a singlet where that lowers it. Each species has the spin that is lowest in ωB97M-V, which is the main method. ωB97M(2) is a double hybrid.", "CCSD(T)": "On restricted Hartree–Fock orbitals, in x2c-TZVPPall, plus MP2's change on going to x2c-QZVPPall with added diffuse functions. Hf to Hg instead have cc-pwCVTZ-PP and cc-pwCVQZ-PP, with core potentials. The valence is correlated, with any shells just under it, and the rest is frozen. It isn't extrapolated to a complete basis.", "thermal_terms": "An ideal gas at 1 bar, of rigid rotors with PBE0-D3(BJ)'s unscaled harmonic vibrations. The entropy of modes under about 100 cm⁻¹ is damped by Grimme's formula. Only one conformer counts, so entropies and free energies of floppy molecules are rough. All the methods share these terms, and the spin–orbit shift.", "charges_and_bond_orders": "Intrinsic charges and spin populations come from the DFT code's own form of intrinsic atomic orbitals, and bond orders are Wiberg–Mayer indices in similar orbitals.", "spin_orbit_coupling": "Its shift is that of self-consistent two-component PBE0, in a triple-zeta basis with spin–orbit core potentials on heavy atoms. A light degenerate radical has its first-order lowering instead, and a free F, Cl or Br atom has its hydride's shift plus that lowering (an atom's from the DFT code's built-in PBE atom)."}, "check_against_measurements": "On 36 measured main-group bond enthalpies (nearly all to H, halogens or alkyls, and none of them to Ga or In), ωB97M-V is off by a mean of 10 kJ/mol (3.1%), and passes the marks that were set beforehand. Its changes between like molecules are 18% off, and 40 of the 40 clear ones have the right sign. The other methods' mean errors are PBE0-D3(BJ) 4.7% on 39, r²SCAN-D4 5.4% on 39, ωB97M(2) 3.3%, CCSD(T) 3.3% on 38. Cases that the two ωB97M functionals were probably fitted to don't count for those.", "check_of_the_search": "Of 139 random reactions that were searched again, with 2.5 times the effort and other random starts, 0 of 263 species and 2 of 32 saddles came out over 4 kJ/mol lower. The largest fall in a barrier was 41 kJ/mol (13%). The reaction enthalpies moved by a mean of 0.1 kJ/mol (0.04%). That leaves out 1 whose repeat hadn't ended.", "products_less_reactants": {"enthalpy_at_298_K_kJ_per_mol": {"ωB97M-V": 354.3, "PBE0-D3(BJ)": 344.9, "r²SCAN-D4": 341.7, "ωB97M(2)": 356.1, "CCSD(T)": 351.0}, "agreement": "The 5 values agree on its sign. They span 14 kJ/mol, or 4% of ωB97M-V's.", "its_parts_kJ_per_mol": {"ωB97M-V electronic energy": 361.0, "spin–orbit shift": -3.8, "PBE0-D3(BJ) zero-point energy": -5.1, "heating to 298 K": 2.2}, "PBE0-D3(BJ)_entropy_at_298_K_J_per_mol_K": 142, "ωB97M-V_Gibbs_energy_at_1_bar_kJ_per_mol": {"298 K": 312, "500 K": 283, "700 K": 253}, "D3(BJ)_dispersion's_part_of_PBE0's_value_kJ_per_mol": 8.1}, "the_broken_bond_in_PBE0-D3(BJ)": {"ligand": "Cl", "distances_Å": {"Sn–Cl": 2.304}, "bond_order": 0.82, "relaxed_force_constant_N_per_m": 236, "ligand's_intrinsic_charge_e": -0.35, "ligand's_Bader_charge_e": -0.54, "electronic_energy_to_part_the_unrelaxed_fragments_kJ_per_mol": 363, "their_relaxation_afterwards_kJ_per_mol": {"the rest": -13, "the ligand": 0}}, "ceilings_on_the_rate": {"method": "A rough ceiling, as no path was searched: the equilibrium constant, times the rate at which the two products would rejoin if every collision of hard spheres 5 Å across did so, and at most kT/h. A barrier to rejoining, a change of spin or the need to line up makes the real rate lower, perhaps by powers of ten. It's the forward rate alone, in the high-pressure limit, so a small molecule at a reactor's pressure can be far slower, and a surface far faster. The rates aren't checked against measurements, and an error of 10 kJ/mol changes one 8-fold at 300 °C. The methods share their entropies, whose error can be tenfold too, and isn't in the spread.", "200 °C": {"log10_of_the_rate_per_s": {"ωB97M-V": -21.8, "PBE0-D3(BJ)": -20.8, "r²SCAN-D4": -20.4, "ωB97M(2)": -22.0, "CCSD(T)": -21.4}, "spread_across_methods_in_powers_of_ten": 1.6, "in_ωB97M-V": {"set_by": "the products' parting", "ΔH_kJ_per_mol": 354, "log10_of_the_prefactor_of_exp(−ΔH/RT)_per_s": 17.3}}, "300 °C": {"log10_of_the_rate_per_s": {"ωB97M-V": -15.0, "PBE0-D3(BJ)": -14.1, "r²SCAN-D4": -13.8, "ωB97M(2)": -15.2, "CCSD(T)": -14.7}, "spread_across_methods_in_powers_of_ten": 1.3, "in_ωB97M-V": {"set_by": "the products' parting", "ΔH_kJ_per_mol": 354, "log10_of_the_prefactor_of_exp(−ΔH/RT)_per_s": 17.3}}, "400 °C": {"log10_of_the_rate_per_s": {"ωB97M-V": -10.2, "PBE0-D3(BJ)": -9.5, "r²SCAN-D4": -9.2, "ωB97M(2)": -10.3, "CCSD(T)": -10.0}, "spread_across_methods_in_powers_of_ten": 1.1, "in_ωB97M-V": {"set_by": "the products' parting", "ΔH_kJ_per_mol": 354, "log10_of_the_prefactor_of_exp(−ΔH/RT)_per_s": 17.3}}}, "species": [{"species": "SnCl3(OiPr)", "name": "trichloro(isopropoxo)tin", "formula": "C3H7Cl3OSn", "spin": "singlet", "starts_relaxed": {"by the learned potential": 24, "by DFT, until clearly higher": 3}, "in_PBE0-D3(BJ)": {"bonds_to_the_centre": [{"ligand": "Cl", "count": 3, "distances_Å": {"Sn–Cl": 2.299}, "bond_order": 0.83, "relaxed_force_constant_N_per_m": 239, "ligand's_intrinsic_charge_e": -0.35}, {"ligand": "OiPr", "count": 1, "distances_Å": {"Sn–O": 1.93}, "bond_order": 0.76, "relaxed_force_constant_N_per_m": 352, "ligand's_intrinsic_charge_e": -0.4}], "angles_degrees": {"Cl–Sn–Cl": [109, 110], "Cl–Sn–O": [107, 110, 112]}, "centre's_charge_e": {"intrinsic": 1.44, "Bader": 2.17}, "dipole_moment_D": 2.24, "highest_filled_level_eV": -8.56, "orbital_gap_eV": 5.91, "zero_point_energy_kJ_per_mol": 266.9, "entropy_at_298_K_J_per_mol_K": 467, "strongest_harmonic_infrared_bands_[cm⁻¹,km/mol]": [[392, 66], [402, 75], [988, 105], [1142, 123], [3111, 31]], "atoms_Å": "Sn 0.000 0.000 0.000; Cl 0.032 2.257 0.437; Cl -0.540 -1.117 1.941; Cl -1.566 -0.410 -1.619; C 3.184 0.052 1.116; C 2.733 -1.067 0.201; C 3.849 -1.572 -0.685; O 1.692 -0.631 -0.681; H 3.521 0.909 0.531; H 2.377 0.382 1.778; H 4.005 -0.282 1.753; H 2.356 -1.898 0.810; H 3.486 -2.360 -1.345; H 4.663 -1.972 -0.078; H 4.239 -0.759 -1.300"}}, {"species": "SnCl2(OiPr)", "name": "dichloro(isopropoxo)tin", "formula": "C3H7Cl2OSn", "spin": "doublet", "⟨S²⟩_in_ωB97M-V": 0.756, "starts_relaxed": {"by the learned potential": 32, "by DFT, until clearly higher": 3}, "in_PBE0-D3(BJ)": {"bonds_to_the_centre": [{"ligand": "Cl", "count": 1, "distances_Å": {"Sn–Cl": 2.336}, "bond_order": 0.89, "relaxed_force_constant_N_per_m": 201, "ligand's_intrinsic_charge_e": -0.35}, {"ligand": "Cl", "count": 1, "distances_Å": {"Sn–Cl": 2.354}, "bond_order": 0.84, "relaxed_force_constant_N_per_m": 190, "ligand's_intrinsic_charge_e": -0.37}, {"ligand": "OiPr", "count": 1, "distances_Å": {"Sn–O": 1.966}, "bond_order": 0.82, "relaxed_force_constant_N_per_m": 276, "ligand's_intrinsic_charge_e": -0.37}], "angles_degrees": {"Cl–Sn–Cl": [109], "Cl–Sn–O": [104, 106]}, "centre's_charge_e": {"intrinsic": 1.09, "Bader": 1.64}, "centre's_intrinsic_spin_population": 0.55, "dipole_moment_D": 3.0, "highest_filled_level_eV": -7.24, "orbital_gap_eV": 2.66, "zero_point_energy_kJ_per_mol": 261.8, "entropy_at_298_K_J_per_mol_K": 444, "strongest_harmonic_infrared_bands_[cm⁻¹,km/mol]": [[341, 44], [359, 74], [978, 49], [1142, 93], [3108, 36]], "atoms_Å": "Sn 0.000 0.000 0.000; Cl -2.144 0.822 -0.433; Cl -0.027 -1.110 2.075; C 2.634 3.060 1.298; C 2.265 1.611 1.055; C 3.369 0.852 0.345; O 1.073 1.624 0.279; H 1.817 3.584 1.794; H 3.523 3.122 1.928; H 2.841 3.561 0.350; H 2.063 1.129 2.021; H 4.293 0.880 0.925; H 3.097 -0.199 0.210; H 3.558 1.290 -0.636"}}, {"species": "Cl", "name": "chlorine atom", "formula": "Cl", "smiles": "[Cl]", "spin": "doublet", "⟨S²⟩_in_ωB97M-V": 0.752}], "run_times": ["search over shapes, conformers and spins, with the learned potential OrbMol-v2, 2 runs (14 to 15 atoms): 55 to 117 s each on 4 vCPUs (AMD EPYC).", "PBE0-D3(BJ) relaxations and vibrations, in the DFT code, 2 runs (14 to 15 atoms): 335 to 541 s each on 8 vCPUs (AMD EPYC).", "single points in four functionals, with PBE0's charges and bond orders, in the DFT code, 2 runs (14 to 15 atoms): 87 to 110 s each on 8 vCPUs (AMD EPYC).", "PBE0-D3(BJ) relaxations and vibrations, in the DFT code (1 atoms): 5 s on 4 vCPUs (Intel Xeon).", "single points in four functionals, with PBE0's charges and bond orders, in the DFT code (1 atoms): 7 s on 4 vCPUs (Intel Xeon).", "PBE0 single points without and with spin–orbit coupling, in the DFT code (15 atoms): 16 s on 8 vCPUs (AMD EPYC).", "CCSD(T) in a triple-zeta basis, and MP2 in a quadruple-zeta one, in the DFT code (15 atoms): 320 s on 16 vCPUs (AMD EPYC).", "PBE0 single points without and with spin–orbit coupling, in the DFT code, 2 runs (2 to 14 atoms): 3 to 102 s each on 4 vCPUs (AMD EPYC).", "CCSD(T) in a triple-zeta basis, and MP2 in a quadruple-zeta one, in the DFT code, in which at least one calculation stopped for want of memory (14 atoms): 120 s on 16 vCPUs (AMD EPYC).", "CCSD(T) in a triple-zeta basis, and MP2 in a quadruple-zeta one, in the DFT code (14 atoms): 544 s on 32 vCPUs (AMD EPYC).", "CCSD(T) in a triple-zeta basis, and MP2 in a quadruple-zeta one, in the DFT code (1 atoms): 4 s on 4 vCPUs (AMD EPYC).", "PBE0-D3(BJ) single points of the two unrelaxed fragments, in the DFT code (14 atoms): 12 s on 4 vCPUs (AMD EPYC)."]}